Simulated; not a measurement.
{"formula": "PtS2", "space_group": "R-3m", "property": "point defect", "of": {"defect": "Cl on S's site"}, "method": {"name": "HSE06 supercell at one k-point, with the atoms held where r²SCAN+rVV10 left them after a search in PBEsol, and corrected for its size", "program": "VASP 6.6.1, with our DFT code for the band gap and the permittivities, our DFT code for the step to the valence-band top, our DFT code for the search for higher spins, and pydefect 0.10.1 for the correction", "known_error": "Twenty donors' levels were 0.13 eV from measured ones on average, but the eight deeper than 0.1 eV were 0.3 off and the worst 1.2. Any check of this hybrid's levels against measurement, here or in the notes, used r²SCAN's step from the supercell's highest filled level to the valence-band top. None was repeated with the hybrid's own step, which is used here. That step is calculated in our DFT code, and is taken to be the same in VASP."}, "notes": ["Charges from +1 to −3 were calculated, in a supercell of 48 atoms whose images lie 10.2 Å apart. There, at one mean-value k-point, away from Γ, VASP relaxed 15 defect structures with PBEsol, and then, with r²SCAN+rVV10, the best at each charge that the defect held. A relaxation stops, often at its first step in the second functional, once it is predicted to gain under 4 meV more in the first or 8 meV in the second, and that gain is counted. One that runs out of steps may have up to 50 meV left. The size correction (after Kumagai and Oba) uses a static permittivity of 4.1 to 13.3 by axis.", "Only the nearest neighbours are listed, so longer bonds may be left out.", "The remaining notes are on the crystal's structure and ground state.", "The gap in r²SCAN+rVV10 is typically 20 to 30% too narrow, by our tests."], "values": {"host_band_gap_eV": 2.07, "stable_charges": [1, 0, -1], "transition_levels": [{"charges": "+1/0", "above_valence_band_eV": 1.28, "below_conduction_band_eV": 0.8}, {"charges": "0/-1", "above_valence_band_eV": 1.87, "below_conduction_band_eV": 0.21}]}, "structure": {"cell": {"a": 3.523, "c": 18.561}, "sites": [["Pt", "3a", 0, 0, 0], ["S", "6c", 0, 0, 0.4005]], "relaxed_in": "r²SCAN+rVV10", "starting_structure": "a calculated one from the Alexandria database"}, "ground_state": {"method": "r²SCAN+rVV10", "program": "our DFT code", "energy_above_hull_meV_per_atom": 38, "magnetic_order": "none"}, "notes_on_the_results": {"notes": ["VASP then ran HSE06 on six of the defect's structures and on the perfect cell, with the atoms held. Those are the states that were stable in r²SCAN or might become so, and the hybrid hasn't tested any other charge. The valence-band top is the perfect cell's highest level, moved by HSE06's own step from its k-point to the true top, and the gap of 2.1 eV is HSE06's by our DFT code. These values leave out spin–orbit coupling, which widens the ground state's gap by 0.03 eV. The step from the perfect cell's highest filled level to the valence-band top is 0.16 eV, by two HSE06 runs in our DFT code on r²SCAN+rVV10's structures: the perfect supercell at its one k-point, and the crystal's own cell on a k-mesh. Having only one k-point shifts that level, usually downwards through the exact exchange, and counting the step from it cancels that error.", "As the Fermi level rises through the gap, the defect's charge goes from +1 to 0, then −1. (+1/0) lies 1.28 eV above the valence-band top and 0.80 eV below the conduction-band bottom. (0/−1) lies 1.87 eV above the valence-band top and 0.21 eV below the conduction-band bottom.", "Counting from the valence-band top, the study from r²SCAN+rVV10's energies, in the same gap, has (+1/0) at 1.30 eV; (0/−1) at 1.83 eV.", "At a charge of +1, it has 3 Pt at 2.49 Å, where S had 3 Pt at 2.39 Å. At a charge of 0, with one unpaired electron and 82% of the atoms' spin on one Pt and one S, it has 3 Pt at 2.45 to 2.93 Å, where S had 3 Pt at 2.39 Å, and lies 0.5 Å off the site. At a charge of −1, it has 2 Pt at 2.45 to 2.47 Å, where S had 3 Pt at 2.39 Å (of which 1 Pt is now 3.13 Å away), and lies 0.6 Å off the site.", "Where a closed shell's last filled and first empty orbitals lay close in energy and were at least partly localised, our DFT code relaxed it in r²SCAN+rVV10 both without spin and as a triplet. For the charge of −1, where they lay 0.59 eV apart, the triplet lies 0.05 eV higher than the closed shell. So the spin at −1 is unsure in r²SCAN+rVV10. Our DFT code then ran HSE06 on both spins, each held at its own structure in r²SCAN+rVV10. In HSE06 the triplet at −1 is 0.04 eV higher than the closed shell. That is too near for HSE06 to settle the spin. No state with opposed spins and no net moment was sought.", "The remaining notes are on the crystal's structure and ground state.", "The crystal lies 38 meV per atom above another structure of this formula, a measured one (COD 1541044) in space group P-3m1."]}, "run_times": {"this_property": ["Our DFT code, r²SCAN single point, 2 runs (3 atoms): 3 s (196 k-points) and 5 s (578 k-points) on 4 vCPUs (AMD EPYC).", "Our DFT code, r²SCAN single point with band energies, 3 runs (3 atoms, 196 k-points): from 3 s (bands at 100 k-points) to 5 s (bands at 70 k-points) on 4 vCPUs (AMD EPYC), summing to 11 s.", "Our DFT code, HSE06 single point with band energies (3 atoms, 196 k-points, bands at 6 k-points): 31 s on 16 vCPUs (AMD EPYC).", "Our DFT code, r²SCAN single point with band energies (3 atoms, 256 k-points, bands at 4 k-points): 5 s on 4 vCPUs (AMD EPYC).", "Our DFT code, r²SCAN DFPT Γ-point phonons, permittivity and Born charges with their ground state (3 atoms, 256 k-points, further k-points of its own for the field's response): 29 s on 4 vCPUs (AMD EPYC).", "pydefect, finite-size charge corrections, 26 runs: 2 to 4 s each on 4 vCPUs, summing to 60 s.", "Our DFT code, r²SCAN+rVV10 relaxation of a supercell's atoms, to compare its spins, 2 runs (48 atoms, 1 k-point): 2.5 min (3 steps) and 15 min (spin-polarised, 7 steps) on 4 vCPUs (Intel Xeon).", "Our DFT code, HSE06 single point of a supercell, to compare its spins, 2 runs (48 atoms, 1 k-point): 1.7 min and 2.7 min (spin-polarised) on 4 vCPUs (Intel Xeon).", "Our DFT code, HSE06 single point of the perfect supercell for the step to the valence-band top (48 atoms, 1 k-point): 16 s on 16 vCPUs (Intel Xeon).", "Our DFT code, HSE06 single point with band edges for the step to the valence-band top (3 atoms, 256 k-points): 8 s on 16 vCPUs (Intel Xeon).", "Its runs, timed or not, include those on the perfect crystal, and the semilocal search for the defect's structures."]}}